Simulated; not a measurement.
{"formula": "SrSnV2O8", "space_group": "C2/c", "property": "point defect", "of": {"defect": "V vacancy"}, "method": {"name": "DD-RSH-CAM supercell at one k-point, with the atoms held where r²SCAN left them after a search in PBEsol, and corrected for its size", "program": "VASP 6.6.1, with our DFT code for the band gap and the permittivities, and pydefect 0.10.1 for the correction"}, "notes": ["Charges from +3 to −5 were calculated, in a supercell of 96 atoms whose images lie 10.3 Å apart. There, at one mean-value k-point, away from Γ, VASP relaxed 70 defect structures with PBEsol, and then, with r²SCAN, the best at each charge that the defect held. A relaxation stops, often at its first step in the second functional, once it is predicted to gain under 4 meV more in the first or 8 meV in the second, and that gain is counted. One that runs out of steps may have up to 50 meV left. The size correction (after Kumagai and Oba) uses a static permittivity of 7.3 to 10.4 by axis.", "Only the nearest neighbours are listed, so longer bonds may be left out.", "The remaining notes are on the crystal's structure and ground state.", "In our tests on thirteen oxides of pentavalent V, the gap in r²SCAN was from 13% narrower than the measured one to 30% wider, and more often wider."], "caution": "Some of these results are doubtful; see the notes after them.", "values": {"host_band_gap_eV": 6.89, "stable_charges": null, "transition_levels": [{"charges": "+2/+1", "above_valence_band_eV": 2.37, "below_conduction_band_eV": 4.52}, {"charges": "+1/-1", "above_valence_band_eV": 4.23, "below_conduction_band_eV": 2.66}, {"charges": "-1/-2", "above_valence_band_eV": 4.72, "below_conduction_band_eV": 2.17}, {"charges": "-2/-4", "above_valence_band_eV": null, "below_conduction_band_eV": null}, {"charges": "-4/-5", "above_valence_band_eV": 5.36, "below_conduction_band_eV": 1.53}]}, "structure": {"cell": {"a": 16.718, "b": 5.669, "c": 8.583, "beta": 118.91}, "sites": [["Sr", "4e", 0, 0.6724, 0.25], ["Sn", "4c", 0.25, 0.25, 0], ["V", "8f", 0.1404, 0.2327, 0.2611], ["O", "8f", 0.0396, 0.2804, 0.087], ["O", "8f", 0.1375, 0.0408, 0.8557], ["O", "8f", 0.1589, 0.4722, 0.4033], ["O", "8f", 0.2254, 0.2254, 0.2083]], "relaxed_in": "r²SCAN", "starting_structure": "a guess, made by putting other elements into another crystal's structure, and relaxing or resizing it with learned potentials"}, "ground_state": {"method": "r²SCAN", "program": "our DFT code", "energy_above_hull_meV_per_atom": 0, "magnetic_order": "none"}, "notes_on_the_results": {"notes": ["VASP then ran DD-RSH-CAM on nine of the defect's structures and on the perfect cell, with the atoms held. Those are the states that were stable in r²SCAN or might become so, and the hybrid hasn't tested any other charge. The valence-band top is the perfect cell's highest level, moved by r²SCAN's step from its k-point to the true top, and the gap of 6.9 eV is DD-RSH-CAM's by our DFT code. These values leave out spin–orbit coupling, which hardly changes the ground state's gap. DD-RSH-CAM's share of exact exchange falls from 100% at short range to 29% at long range, which is the inverse of the crystal's electronic permittivity, and is half way between at 0.4 Å. Where a band edge is made of d levels whose shell isn't full, DD-RSH-CAM's gap can be far too wide: by 1 to 3 eV in the monoxides from MnO to NiO (Liu et al., 2020, J. Phys.: Condens. Matter 32, 015502). In our tests it is 0.7 eV too wide in TiO₂, whose shell is empty, and in LiCoO₂, whose cobalt has no moment, it is 6.5 eV where HSE06 gives 4.2.", "The study in r²SCAN has these doubts. The closed shell at a charge of −3 came out unstable beside a stable open one, from whose structure it wasn't started. So a lower form or spin of it may have been missed, and its energy and levels aren't settled. With the Fermi level at the conduction-band bottom, Sn on V's site and a distant vacancy of Sn together cost 1.0 eV less, so there this vacancy may turn into such a pair. The hybrid ran only on its structures, so a level beside a charge of −3 isn't settled here either.", "As the Fermi level rises through the gap, the defect's charge seems to go from +2 to +1, then −1, then −2, then −4, then −5. (+2/+1) lies 2.37 eV above the valence-band top and 4.52 eV below the conduction-band bottom. (+1/−1) lies 4.23 eV above the valence-band top and 2.66 eV below the conduction-band bottom. It takes more than one electron at once, but there the charge 0 lies 0.01 eV higher, so near that a negative U isn't shown. (−1/−2) lies 4.72 eV above the valence-band top and 2.17 eV below the conduction-band bottom. (−2/−4) isn't settled, and came out 5.24 eV above the valence-band top and 1.65 eV below the conduction-band bottom. It takes more than one electron at once (negative U), and there the charge −3 lies 0.25 eV higher. (−4/−5) lies 5.36 eV above the valence-band top and 1.53 eV below the conduction-band bottom.", "Counting from the valence-band top, the study from r²SCAN's energies, in HSE06's gap of 4.9 eV, has (+3/+2) at 0.13 eV; (+2/+1) at 1.56 eV; (+1/0) at 2.66 eV; (0/−1) at 2.92 eV; (−1/−2) at 3.54 eV; (−2/−4) at 3.75 eV; (−4/−5) at 3.78 eV. That puts (+3/+2) 4.72 eV, (+2/+1) 3.30 eV, (+1/0) 2.20 eV, (0/−1) 1.94 eV, (−1/−2) 1.32 eV, (−2/−4) 1.10 eV and (−4/−5) 1.08 eV below HSE06's conduction-band bottom. Not all of that study's levels are settled.", "At a charge of −5, one Sr atom nearby moves 2.9 Å towards the site, and then has 5 O at 2.36 to 2.80 Å. At a charge of −4, with one unpaired electron and 81% of the atoms' spin on one O, one Sr atom nearby moves 2.7 Å towards the site, and then has 5 O at 2.35 to 2.69 Å. At a charge of −2, with one unpaired electron and 96% of the atoms' spin on two O, one Sr atom nearby moves 2.2 Å towards the site, and then has 4 O at 2.26 to 2.56 Å, and two O have formed a bond of 1.35 Å. At a charge of −1, one O atom nearby moves 1.7 Å, into the empty site, and then has 2 O at 1.45 Å. At a charge of +1, one O atom nearby moves 1.5 Å, into the empty site, and then has 2 O at 1.41 to 1.46 Å, while one other O atom moves 1.4 Å towards the site, and 4 atoms have between them formed 3 O–O bonds of 1.41 to 1.46 Å.", "At a charge of +2, DD-RSH-CAM leaves a force of 3.0 eV/Å, net of any in the perfect cell, on an atom, so that state might gain up to some tenths of an eV by relaxing.", "At a charge of −3 or above, the vacancy's holes can bond the anions around it in many ways. So further starting structures brought those anions together, or moved one towards the empty site. The most promising new structures, if any, were also relaxed in r²SCAN, and count where it finds them clearly lower. A still lower one isn't ruled out. At a charge of −5 the correction for the cell's size is 3.8 eV. It takes the charge as a point, and hasn't been tested here at so high a charge, so what rests on that state is less sure than usual."], "on_the_method": {"known_error": "This sort of defect wasn't checked systematically, but donors' levels deeper than 0.1 eV were 0.4 eV from measured ones on average, and anion vacancies' 0.2 eV."}}, "run_times": {"this_property": ["Our DFT code, r²SCAN DFPT permittivity and Born charges with their ground state (24 atoms, 24 k-points, further k-points of its own for the field's response): 20 s on 16 vCPUs (AMD EPYC).", "Our DFT code, RPA@r²SCAN dielectric matrix at one q-point with its ground state (24 atoms, 3 k-points, 1,485 empty bands, 150 eV screening cutoff): 46 s on 16 vCPUs (Intel Xeon).", "Our DFT code, DD-RSH-CAM single point (24 atoms, 16 k-points): 53 s on 16 vCPUs (AMD EPYC).", "Our DFT code, DD-RSH-CAM's screened stand-in single point with band energies (24 atoms, 16 k-points, bands at 2 k-points): 96 s on 16 vCPUs (Intel Xeon).", "Our DFT code, HSE06 single point with band energies (24 atoms, 16 k-points, bands at 2 k-points): 61 s on 16 vCPUs (Intel Xeon).", "Our DFT code, r²SCAN single point with band energies (24 atoms, 60 k-points, bands at 4 k-points): 9 s on 16 vCPUs (Intel Xeon).", "Our DFT code, r²SCAN DFPT Γ-point phonons, permittivity and Born charges with their ground state (24 atoms, 24 k-points, further k-points of its own for the field's response): 54 s on 16 vCPUs (Intel Xeon).", "pydefect, finite-size charge corrections, 89 runs: 2 to 4 s each on 4 vCPUs, summing to 4.0 min.", "Its runs, timed or not, include those on the perfect crystal, and the semilocal search for the defect's structures."]}}